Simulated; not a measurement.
{"formula": "BiFeF6", "space_group": "R-3", "property": "relaxed structure and formation energy", "method": {"name": "r²SCAN+U (U = 2.5 eV on Fe)", "program": "dft", "known_error": "On oxides and halides with a U in our tests, it missed measured formation enthalpies by 0.03 eV per atom and volumes by 1% on average. Its competing phases and elements may have used one too. Put on one zero, their energies agreed within 0.13 meV per atom in nine of ten, but about one magnetic run in fifty ended in another state."}, "notes": ["A learned potential took the relaxation's first steps, and DFT finished it. No distortion of lower symmetry was looked for, except any that an order of spins or orbitals brings, so the crystal may be unstable against one.", "The values with spin–orbit coupling rest on a further run, with no atom moved and the spins started along c. All the others leave it out. In our tests on four compounds of Pb, formation energies lay 0.12 eV per atom below measured enthalpies on average without the coupling, and 0.03 below with it.", "The hull is built from a list of measured and predicted phases of these elements, in the same method. Most of those were relaxed by a learned potential and then loosely by DFT, which in a few left the potential's cell as it was.", "The energies of the metals with a U, and of O₂, F₂ and Cl₂, each have a shift that is fitted to measured formation enthalpies.", "In our tests on fluorides of Cr and Co, the method favoured the metal's higher valence by about 0.2 eV per metal atom, which bears on the energy above the hull.", "The formation energy is relative to rhombohedral Bi, Fe's fitted energy and F₂'s fitted energy.", "Our list of phases has no other structure of this formula, so none was compared.", "Its gap is called direct or indirect in the zone of the magnetic cell, which is twice as large as the crystal's primitive cell and folds its bands.", "In our tests on five chlorides and bromides, the gap in r²SCAN with a U was up to 1.5 eV too narrow. We have tested no fluoride, whose gap may be several eV too narrow.", "r²SCAN+U can choose the wrong magnetic order, or give one to a crystal that really has none."], "structure": {"cell": {"a": 5.344, "c": 14.754}, "sites": [["Bi", "3a", 0, 0, 0], ["Fe", "3b", 0, 0, 0.5], ["F", "18f", 0.0324, 0.3788, 0.2435]], "relaxed_in": "r²SCAN+U (U = 2.5 eV on Fe)", "before_relaxation": {"source": "a calculated one, made by putting other elements into a structure from the Materials Project or the Crystallography Open Database and relaxing it with the learned potential PET-OMat", "space_group": "R-3", "cell": {"a": 5.655, "c": 14.811}, "sites": [["Bi", "3a", 0, 0, 0], ["Fe", "3b", 0, 0, 0.5], ["F", "18f", 0.0281, 0.4156, 0.2434]]}}, "values": {"formation_energy_eV_per_atom": -2.578, "energy_above_hull_meV_per_atom": 54, "band_gap_eV": 3.11, "gap_is_direct": false, "least_direct_gap_eV": 3.15, "density_g_per_cm3": 5.17, "volume_Å3_per_atom": 15.2, "magnetic_order": "antiferromagnetic", "kind_of_order_is_decided_in_this_method": true, "net_moment_μB_per_formula_unit": 0.0, "formation_energy_with_spin_orbit_eV_per_atom": -2.501, "band_gap_with_spin_orbit_eV": 3.03, "dimensions_of_bonding": 3, "is_polar": false, "nearest_neighbours_Å": {"Fe–F": 1.94, "Bi–F": 2.27}, "neighbours": {"Bi": "6 F at 2.27 Å [BiF₆ octahedron]", "Fe": "6 F at 1.94 Å [FeF₆ octahedron]", "F": "1 Fe at 1.94 Å and 1 Bi at 2.27 Å (Fe–F–Bi 139°)"}, "shortest_distances_of_other_pairs_Å": {"Bi–Fe": 3.95}, "lowest_mixture_of_other_formulas": [{"formula": "BiF3", "space_group": "Pnma", "share_of_atoms": 0.5, "formation_energy_eV_per_atom": -2.628, "structure_is_from": "the Materials Project"}, {"formula": "FeF3", "space_group": "R-3c", "share_of_atoms": 0.5, "formation_energy_eV_per_atom": -2.638, "structure_is_from": "the Materials Project"}], "energy_above_that_mixture_meV_per_atom": 54}, "notes_on_the_results": {"notes": ["Through its 6 F, Bi shares corners with 6 Fe. Through its 6 F, Fe shares corners with 6 Bi.", "Occupations of the d shells' natural orbitals, out of 1 for each spin, with U = 2.5 eV on Fe: Fe, majority 0.99 × 5 and minority 0.20 × 2, 0.08 × 3."]}, "run_times": {"relaxation_and_ground_state": ["r²SCAN+U single point, 8 runs (spin-polarised): from 7 s (8 atoms, 4×4×4 k-mesh) to 19 s (8 atoms, 7×7×7 k-mesh) on 4 vCPUs, summing to 91 s.", "r²SCAN+U single point, 3 runs (16 atoms, spin-polarised): from 8 s (54 k-points, light settings) to 18 s (200 k-points) on 16 vCPUs (AMD EPYC), summing to 35 s.", "r²SCAN+U relaxation (8 atoms, 4×4×4 k-mesh, spin-polarised, 8 steps): 16 s on 4 vCPUs (Intel Xeon).", "r²SCAN+U single point (8 atoms, 98 k-points, light settings): 7 s on 4 vCPUs (AMD EPYC).", "r²SCAN+U single point with band energies, 2 runs (16 atoms, 200 k-points, spin-polarised): 29 s (bands at 37 k-points) and 35 s (bands at 145 k-points) on 16 vCPUs (Intel Xeon).", "r²SCAN+U single point with band energies (16 atoms, 24 k-points, bands at 9 k-points, spin-polarised): 3 s on one H100 GPU.", "r²SCAN+U+SOC single point with band energies (16 atoms, 24 k-points, bands at 9 k-points): 40 s on 16 vCPUs (Intel Xeon).", "Together these used 45 vCPU-minutes and 3 s of an H100."]}}